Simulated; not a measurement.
{"formula": "MoMn4Zn", "space_group": "F-43m", "property": "plasma frequency and Fermi velocity", "method": {"name": "r²SCAN", "program": "The DFT code and BoltzTraP2 26.3.1", "known_error": "In our tests on 28 metals, its plasma frequencies missed the measured ones by 13% in the median and were mostly too high, most of all in the magnets Fe and FeSn, at 1.7 and 2.6 times the measured."}, "notes": ["BoltzTraP2 interpolated the bands from 144 irreducible k-points. The sums over the Fermi surface are at 300 K, without spin–orbit coupling, averaged over magnetic domains. The plasma frequency is Drude's, unscreened. All electrons are taken to have one mean free path λ, which isn't calculated. Correlations that make electrons heavier are left out.", "These are the figures of the magnetic order that is given, and can change much with that order.", "The remaining notes are on the crystal's structure and ground state.", "r²SCAN can give a metal moments that are too large, or that the real one lacks, and can choose the wrong order."], "caution": "The crystal's structure or ground state is in some doubt; see the notes after the results.", "structure": {"cell": {"a": 6.763}, "sites": [["Mo", "4a", 0, 0, 0], ["Mn", "16e", 0.6237, 0.6237, 0.6237], ["Zn", "4c", 0.25, 0.25, 0.25]], "relaxed_in": "r²SCAN", "starting_structure": "a calculated one from the Alexandria database"}, "values": {"plasma_frequency_eV": 2.6, "rms_fermi_velocity_1e5_m_per_s": 2.13, "resistivity_times_mean_free_path_1e-16_ohm_m2": 17.0}, "ground_state": {"method": "r²SCAN", "program": "dft", "energy_above_hull_meV_per_atom": 241, "magnetic_order": "antiferromagnetic"}, "notes_on_the_results": {"notes": ["On their own k-mesh, these sums have 0.73 states per eV and atom at the Fermi level.", "The remaining notes are on the crystal's structure and ground state.", "In its magnetic order, a distortion shifts atoms by up to 0.04 Å, which is averaged out in the structure that is given."]}, "run_times": {"this_property": ["r²SCAN single point with band energies, 3 runs (12 atoms, 576 k-points, spin-polarised): from 23 s (bands at 60 k-points) to 47 s (bands at 144 k-points) on 16 vCPUs, summing to 1.7 min.", "BoltzTraP2, band interpolation and Boltzmann transport, 2 runs (12 atoms, 14 bands): 7 s (60 irreducible k-points) and 8 s (144 irreducible k-points) on 4 vCPUs (Intel Xeon).", "Together these used 28 vCPU-minutes."]}}